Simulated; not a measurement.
{"formula": "V3S5", "space_group": "P1", "property": "phonon spectrum", "method": {"name": "harmonic phonons by finite displacements in r²SCAN", "program": "The DFT code for the forces and phonopy 4.13 for the interpolation, with our own scripts for the force constants and sums", "known_error": "Our tests against measurement had no spectrum whose electrons changed their state."}, "notes": ["Wavevectors q are in the reciprocal axes of the conventional cell.", "The remaining notes are on the crystal's structure and ground state.", "r²SCAN can choose the wrong magnetic order, or give one to a crystal that really has none."], "caution": "Some of these results are doubtful; see the notes after them.", "structure": {"cell": {"a": 5.58, "b": 7.111, "c": 7.831, "alpha": 110.8, "beta": 97.17, "gamma": 104.93}, "sites": [["V", "1a", 0, 0, 0], ["V", "1a", 0.0706, 0.2906, 0.8007], ["V", "1a", 0.199, 0.3956, 0.3934], ["V", "1a", 0.4132, 0.8019, 0.7985], ["V", "1a", 0.6073, 0.1938, 0.1935], ["V", "1a", 0.7992, 0.5981, 0.5958], ["S", "1a", 0.0444, 0.652, 0.8917], ["S", "1a", 0.1025, 0.9419, 0.7042], ["S", "1a", 0.241, 0.0559, 0.2922], ["S", "1a", 0.3029, 0.3407, 0.1008], ["S", "1a", 0.4331, 0.4503, 0.6921], ["S", "1a", 0.4956, 0.7369, 0.498], ["S", "1a", 0.6396, 0.852, 0.0928], ["S", "1a", 0.7032, 0.1454, 0.8996], ["S", "1a", 0.8427, 0.2525, 0.4946], ["S", "1a", 0.9007, 0.5402, 0.3026]], "relaxed_in": "r²SCAN", "starting_structure": "a guess, made by putting other elements into another crystal's structure, and relaxing or resizing it with learned potentials"}, "values": {"has_imaginary_modes": null, "highest_frequency_cm-1": null, "mean_frequency_cm-1": null, "zero_point_energy_meV_per_atom": null, "vibrational_entropy_J_per_K_mol_atoms": null, "isochoric_heat_capacity_J_per_K_mol_atoms": null}, "ground_state": {"method": "r²SCAN", "program": "dft", "energy_above_hull_meV_per_atom": 56, "magnetic_order": "antiferromagnetic"}, "notes_on_the_results": {"notes": ["The spectrum isn't settled, since shifts of the atoms by about 0.003 Å changed the energy or the moments by more than harmonic forces allow.", "So the following numbers, which the forces give all the same, don't count as values. They may be far off, and show neither that the crystal is stable nor that it would distort. They were found by frozen waves at 8 distinct wavevectors, interpolated by phonopy from a superlattice that is at least 11 Å across. The lowest mode is 279i cm⁻¹ at q = (0, 1/2, 0).", "At Γ the optical modes are at 73, 130, 146, 166, 174, 181, 182, 191, 193, 199, 203, 210, 216, 226, 238, 246, 256, 269, 278, 282, 289, 290, 301, 306, 309, 315, 319, 329, 332, 338, 341, 351, 359, 362, 364, 371, 374, 384, 389, 392, 393, 396, 403, 409 and 438 cm⁻¹. The whole spectrum's top is 442 cm⁻¹.", "On the zone's boundary, where a wave doubles the cell, the lowest mode at each point is 279i cm⁻¹ at q = (0, 1/2, 0), 268i cm⁻¹ at q = (0, 0, 1/2), 55 cm⁻¹ at q = (0, 1/2, 1/2), 96 cm⁻¹ at q = (1/2, 1/2, 0), 96 cm⁻¹ at q = (1/2, 1/2, 1/2), 101 cm⁻¹ at q = (1/2, 0, 0) and 101 cm⁻¹ at q = (1/2, 0, 1/2).", "With every imaginary mode, which is 0.9% of all, taken as a real one of the same size, the sums over the zone give a mean frequency of 275 cm⁻¹, a zero-point energy of 51.2 meV per atom, and at 298 K an entropy of 21.9 and a heat capacity of 21.3 J/(K·mol of atoms).", "The remaining notes are on the crystal's structure and ground state.", "Another structure of this formula, one from the Materials Project in space group P-1, lies 30 meV per atom below the crystal.", "Calculated moments can open a gap as narrow as this crystal's in one that is really a metal, as r²SCAN's do in TaSe₂, though a real gap may also be wider."]}, "run_times": {"this_property": ["r²SCAN single point, 433 runs (spin-polarised): from 80 s (32 atoms, 96 k-points) to 9.6 min (64 atoms, 48 k-points) on 16 vCPUs, summing to 29 h.", "phonopy, phonon spectrum and thermal properties from given force constants (16 atoms): 2 s on 4 vCPUs (AMD EPYC).", "Together these used 458 vCPU-hours."]}}